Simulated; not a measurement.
{"formula": "Sc2GeBr2", "space_group": "R-3m", "property": "band gap", "method": {"name": "HSE06, without phonons or spin–orbit coupling, but for the values that name the coupling", "program": "dft", "known_error": "In our tests on 27 semiconductors to which it gave under 1 eV, HSE06 missed the measured gap by 0.2 eV on average."}, "notes": ["The change that spin–orbit coupling makes to the gap is from HSE06 made self-consistent with it.", "In our tests on 16 gaps under 4 eV, HSE06 with the coupling was 0.2 eV narrower than measured on average, and it can be 1 eV narrower in an ionic crystal.", "Coordinates of k are in the reciprocal axes of the conventional cell."], "values": {"band_gap_eV": 0.32, "gap_type": "indirect", "valence_top_at": "Γ", "conduction_bottom_at": "zone-boundary point k = (0.5, 0, 0.5)", "least_direct_gap_eV": 1.06, "least_direct_gap_at": "zone-boundary point k = (0.5, 0, 0.5)", "band_gap_with_spin_orbit_eV": 0.25, "least_direct_gap_with_spin_orbit_eV": 1.06}, "structure": {"cell": {"a": 3.855, "c": 28.653}, "sites": [["Sc", "6c", 0, 0, 0.3861], ["Ge", "3a", 0, 0, 0], ["Br", "6c", 0, 0, 0.222]], "relaxed_in": "r²SCAN+rVV10", "starting_structure": "a calculated one, made by putting other elements into a structure from the Materials Project or the Crystallography Open Database and relaxing it with the learned potential PET-OMat"}, "ground_state": {"method": "r²SCAN+rVV10", "program": "dft", "energy_above_hull_meV_per_atom": 0, "band_gap_eV": 0.09, "magnetic_order": "none"}, "run_times": {"this_property": ["HSE06 single point with band energies (5 atoms, 121 k-points, bands at 3 k-points): 9 s on 16 vCPUs (AMD EPYC).", "r²SCAN+SOC single point with band energies (5 atoms, 338 k-points, with a search for the band edges over many further k-points): 8 s on 16 vCPUs (AMD EPYC).", "HSE06+SOC single point with band energies (5 atoms, 121 k-points, bands at 1 k-point): 58 s on 16 vCPUs (AMD EPYC).", "r²SCAN single point, 2 runs (5 atoms): 4 s (100 k-points) and 7 s (432 k-points) on 4 vCPUs (AMD EPYC).", "r²SCAN single point with band energies, 2 runs (5 atoms, 242 k-points): 3 s (bands at 8 k-points) and 5 s (bands at 112 k-points) on 4 vCPUs (AMD EPYC).", "Together these used 21 vCPU-minutes."]}}